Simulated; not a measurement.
{"formula": "SbSBr", "space_group": "Pnma", "property": "second-order optical susceptibility", "method": {"name": "the symmetry of the structure as r²SCAN+rVV10 relaxed it, within 0.03 Å", "program": "dft", "known_error": "It is exact for that structure, but the relaxation can lose a weak distortion, and can't find one that the starting structure's symmetry forbids."}, "notes": ["The values leave out spin–orbit coupling.", "The remaining notes are on the crystal's structure and ground state.", "The gap in r²SCAN+rVV10 is typically 20 to 30% too narrow, by our tests."], "structure": {"cell": {"a": 8.332, "b": 3.948, "c": 9.774}, "sites": [["Sb", "4c", 0.1199, 0.25, 0.1331], ["S", "4c", 0.339, 0.25, 0.4531], ["Br", "4c", 0.013, 0.25, 0.6762]], "relaxed_in": "r²SCAN+rVV10", "starting_structure": "a calculated one from the Materials Project"}, "values": {"powder_d_pm_per_V": 0.0, "largest_d_with_pump_and_harmonic_polarised_alike_pm_per_V": 0.0}, "ground_state": {"method": "r²SCAN+rVV10", "program": "dft", "energy_above_hull_meV_per_atom": 0, "magnetic_order": "none"}, "notes_on_the_results": {"notes": ["It is zero, since the crystal has an inversion centre.", "The remaining notes are on the crystal's structure and ground state.", "The crystal's relaxation began in space group Pna2_1 with 12 atoms in the primitive cell, and ended within 0.03 Å of the higher symmetry of space group Pnma."]}}